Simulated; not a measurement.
{"formula": "LiNbO3", "space_group": "R3c", "property": "relaxed structure and formation energy", "method": {"name": "r²SCAN", "program": "dft", "known_error": "On oxides and halides in our tests, it missed measured formation enthalpies by 0.07 eV per atom and volumes by 1% on average. Its competing phases and elements may have used any of our builds. Put on one zero, their energies agreed within 0.13 meV per atom in nine of ten, but about one magnetic run in fifty ended in another state."}, "notes": ["The hull is built from a list of measured and predicted phases of these elements, in the same method. Most of those were relaxed by a learned potential and then loosely by DFT, which in a few left the potential's cell as it was.", "In our tests the cohesive energies of 22 transition metals missed by 0.4 eV per atom on average, and a compound carries its elements' errors in proportion.", "The formation energy is relative to bcc Li, bcc Nb and O₂ molecules.", "In a wide-gap oxide of Ti, V, Nb, Ta, Mo or W, the gap in r²SCAN is typically 0 to 15% below the measured edge of absorption, by our tests."], "structure": {"cell": {"a": 5.138, "c": 13.885}, "sites": [["Li", "6a", 0, 0, 0], ["Nb", "6a", 0, 0, 0.218], ["O", "18b", 0.0448, 0.3436, 0.281]], "relaxed_in": "r²SCAN", "before_relaxation": {"source": "a calculated one from the Materials Project", "space_group": "P1", "cell": {"a": 5.231, "b": 5.582, "c": 17.459, "alpha": 87.65, "beta": 81.4, "gamma": 62.14}, "sites": [["Li", "1a", 0, 0, 0], ["Li", "1a", 0.0009, 0.5001, 0.4986], ["Li", "1a", 0.141, 0.0758, 0.6423], ["Li", "1a", 0.2489, 0.3749, 0.1254], ["Li", "1a", 0.395, 0.4429, 0.7647], ["Li", "1a", 0.5003, 0.7501, 0.2507], ["Li", "1a", 0.746, 0.6333, 0.8751], ["Li", "1a", 0.749, 0.1242, 0.3752], ["Nb", "1a", 0.0801, 0.0282, 0.8192], ["Nb", "1a", 0.082, 0.5161, 0.3196], ["Nb", "1a", 0.33, 0.3942, 0.9455], ["Nb", "1a", 0.3332, 0.8906, 0.4451], ["Nb", "1a", 0.5803, 0.2756, 0.5681], ["Nb", "1a", 0.5809, 0.7672, 0.07], ["Nb", "1a", 0.82, 0.6618, 0.6915], ["Nb", "1a", 0.8323, 0.1412, 0.1947], ["O", "1a", 0.0023, 0.901, 0.7295], ["O", "1a", 0.0498, 0.3812, 0.7624], ["O", "1a", 0.0511, 0.2562, 0.3887], ["O", "1a", 0.0521, 0.7564, 0.8871], ["O", "1a", 0.054, 0.8816, 0.2639], ["O", "1a", 0.1062, 0.2298, 0.9178], ["O", "1a", 0.1075, 0.7289, 0.4173], ["O", "1a", 0.1207, 0.0429, 0.1046], ["O", "1a", 0.1212, 0.5183, 0.6046], ["O", "1a", 0.4802, 0.6701, 0.9796], ["O", "1a", 0.4849, 0.1648, 0.4791], ["O", "1a", 0.4932, 0.8349, 0.7925], ["O", "1a", 0.496, 0.3533, 0.2921], ["O", "1a", 0.551, 0.5061, 0.1388], ["O", "1a", 0.5533, 0.133, 0.0139], ["O", "1a", 0.5557, 0.0003, 0.6368], ["O", "1a", 0.5598, 0.6223, 0.5116], ["O", "1a", 0.6072, 0.9783, 0.1675], ["O", "1a", 0.6154, 0.2972, 0.8551], ["O", "1a", 0.6211, 0.793, 0.3545], ["O", "1a", 0.6285, 0.4603, 0.6669], ["O", "1a", 0.9815, 0.4174, 0.2294], ["O", "1a", 0.9961, 0.1055, 0.5417], ["O", "1a", 0.9959, 0.6066, 0.0424]]}}, "values": {"formation_energy_eV_per_atom": -2.797, "energy_above_hull_meV_per_atom": 0, "cohesive_energy_eV_per_atom": 6.1, "band_gap_eV": 4.0, "gap_is_direct": false, "least_direct_gap_eV": 4.07, "density_g_per_cm3": 4.64, "volume_Å3_per_atom": 10.58, "magnetic_order": "none", "dimensions_of_bonding": 3, "is_polar": true, "nearest_neighbours_Å": {"Nb–O": 1.88, "Li–O": 2.05}, "neighbours": {"Li": "6 O (3 at 2.05 and 3 at 2.24 Å) [LiO₆ octahedron, angles 75 to 108°]", "Nb": "6 O (3 at 1.88 and 3 at 2.14 Å) [NbO₆ octahedron, uneven bonds, angles 80 to 100°]", "O": "2 Nb at 1.88 and 2.14 Å and 2 Li at 2.05 and 2.24 Å"}, "shortest_distances_of_other_pairs_Å": {"Li–Nb": 3.03, "Li–Li": 3.76, "Nb–Nb": 3.76}, "lowest_mixture_of_other_formulas": [{"formula": "LiNb3O8", "space_group": "P2_1/c", "share_of_atoms": 0.6, "formation_energy_eV_per_atom": -2.864, "structure_is_from": "the Materials Project"}, {"formula": "Li3NbO4", "space_group": "I-43m", "share_of_atoms": 0.4, "formation_energy_eV_per_atom": -2.628, "structure_is_from": "the Materials Project"}], "energy_above_that_mixture_meV_per_atom": -27}, "measured": ["Measured at 300 K: a = 5.151 Å and c = 13.865 Å (Boysen and Altorfer, Acta Crystallographica B, 1994; COD 2101175). The relaxed volume is 0.4% smaller. In the measured cell, the relaxed fractional coordinates put every atom within 0.02 Å of its measured place.", "The measured enthalpy of formation is −2.782 eV per atom, at 298 K, by oxide melt solution calorimetry, taken here to be of the form with space group R3c (Sahu et al., Journal of Materials Chemistry C, 2015).", "The measured optical gap is 3.95 eV, taking the gap as indirect, at an unstated temperature, by optical absorption, on a near-stoichiometric single crystal, taken here to be of the form with space group R3c (Bhatt et al., Physica Status Solidi A, 2012).", "The measured linear thermal expansion is 2.88 × 10⁻⁶/K, along c, from 303 to 767 K, on a near-stoichiometric single crystal (Yao et al., Journal of Alloys and Compounds, 2008). Expansion usually quickens as a crystal warms, so a value that takes in higher temperatures tends to lie above the one at 300 K.", "The measured linear thermal expansion is 17.18 × 10⁻⁶/K, in the basal plane, from 303 to 767 K, on a near-stoichiometric single crystal (Yao et al., Journal of Alloys and Compounds, 2008). Expansion usually quickens as a crystal warms, so a value that takes in higher temperatures tends to lie above the one at 300 K.", "The measured static permittivity is 26.5, along c, at constant strain, at about 296 K, from the permittivity at constant stress, on a single crystal of nearly congruent composition (Kushibiki et al., Journal of Applied Physics, 2002).", "The measured static permittivity is 45, in the basal plane, at constant strain, at about 296 K, from the permittivity at constant stress, on a single crystal of nearly congruent composition (Kushibiki et al., Journal of Applied Physics, 2002).", "The measured electronic permittivity is 4.6, along c (quoted by Li et al., Scientific Reports, 2016).", "The measured refractive index is 2.13, for light of 1,550 nm polarised along c (quoted by Zhu et al., arXiv:2102.11956, 2021).", "The measured refractive index is 2.21, for light of 1,550 nm polarised in the basal plane (quoted by Zhu et al., arXiv:2102.11956, 2021).", "The measured spontaneous polarisation is 70 μC/cm², along c, at room temperature, on crystals (quoted by Diaz-Moreno et al., Materials, 2014).", "The measured quadrupole coupling of its Li atoms is 0.0552 MHz, for ⁷Li (quoted by Lynch, thesis, 2017).", "The measured quadrupole coupling of its Nb atoms is 22.02 MHz, for ⁹³Nb (quoted by Lynch, thesis, 2017).", "The measured activation energy for migration of its Li atoms is 1.18 eV, an activation energy of conduction, which may include making defects, from 430 to 890 °C, by impedance spectroscopy, on a near-stoichiometric single crystal (Tichy-Rács et al., arXiv:2403.06713, 2024).", "The measured elastic constants are C₁₁ = 199.2 GPa, C₁₂ = 54.9 GPa, C₁₃ = 68.2 GPa, C₃₃ = 234.6 GPa and C₄₄ = 59.7 GPa, at constant electric field, at about 296 K, from ultrasonic velocities, on a single crystal of nearly congruent composition (Kushibiki et al., Journal of Applied Physics, 2002).", "The measured elastic constant C₆₆ is 72.1 GPa, on a single crystal (quoted by Kawada et al., arXiv:2504.12752, 2025).", "A measured enthalpy of formation is usually for about 298 K, and from the elements in their standard states. It includes zero-point motion and the heat that the compound and its elements take up from 0 K, which a calculated formation energy leaves out.", "Measured: band gap 4.0 eV (trigonal).", "Measured: density 4.63 g/cm³ (single crystal).", "Measured: density 4.628 g/cm³ (ilmenite, single crystal).", "Measured: density 4.64 g/cm³ (298 K).", "Measured: formation enthalpy -1365.2 kJ/mol (hexagonal, 298 K).", "Measured: formation enthalpy -1338 kJ/mol.", "Measured: smallest direct gap 4.3 eV (single crystal, 298 K, direct transition).", "Measured: volume 10.62 Å³/atom (293 K, diffraction).", "Measured: volume 10.55 Å³/atom (diffraction).", "Measured: volume 10.62 Å³/atom (diffraction)."], "notes_on_the_results": {"notes": ["DFT reaches this structure both by itself and after a learned potential has taken the relaxation's first steps. No distortion of lower symmetry was looked for, except any that an order of spins or orbitals brings, so the crystal may be unstable against one.", "The crystal's relaxation began in space group P1 with 40 atoms in the primitive cell, and ended within 0.03 Å of the higher symmetry of space group R3c.", "Through its 6 O, Li shares a face with 1 Nb, edges with 3 Nb, and corners with 6 Li (Li–O–Li 123°) and 3 Nb. Through its 6 O, Nb shares a face with 1 Li, edges with 3 Li, and corners with 3 Li and 6 Nb (Nb–O–Nb 139°).", "Another structure of this formula, one from the Materials Project in space group P2_1/c, lies 29 meV per atom above the crystal.", "The relaxed crystal is itself among the listed phases, one from the Materials Project, and the Materials Project or the COD lists a sample in its space group.", "No moments survive from a start with parallel spins.", "The band gap is indirect, from a point near k = (0, 0, 0.43) to a point near k = (0.23, 0.38, 1). The least direct gap lies at Γ. Here k is in the reciprocal axes of the conventional cell."]}, "run_times": {"relaxation_and_ground_state": ["The learned potential PET-MAD, first guess at the structure, which DFT may not use (40 atoms): 24 s on 4 vCPUs (Intel Xeon).", "r²SCAN single point, 2 runs (40 atoms, 24 k-points, spin-polarised): 19 to 20 s each on 16 vCPUs (AMD EPYC).", "r²SCAN single point, 2 runs (10 atoms): 8 s (108 k-points, spin-polarised) and 8 s (432 k-points) on 4 vCPUs (AMD EPYC).", "r²SCAN relaxation, 3 runs (40 atoms): from 25 s (16 k-points, 12 steps) to 41 s (112 k-points, 2 steps) on 16 vCPUs (AMD EPYC), summing to 1.8 min.", "r²SCAN relaxation (10 atoms, 108 k-points, 2 steps): 6 s on 4 vCPUs (AMD EPYC).", "r²SCAN single point with band energies, 2 runs (10 atoms, 108 k-points): 8 s (bands at 66 k-points) and 8 s (bands at 29 k-points) on 4 vCPUs (AMD EPYC).", "Together these used 43 vCPU-minutes."]}}